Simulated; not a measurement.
{"formula": "Tl2CdBr2Cl2", "space_group": "Ama2", "property": "band gap", "method": {"name": "HSE06, without phonons or spin–orbit coupling, but for the values that name the coupling", "program": "dft", "known_error": "In our tests on ten halides of Tl or Pb, HSE06 without spin–orbit coupling missed the measured gap by 0.3 eV on average, either way."}, "notes": ["The change that spin–orbit coupling makes to the gap is from HSE06 made self-consistent with it.", "In our tests on five halides of Tl or Pb, HSE06's gap with the coupling was 0.4 to 1.0 eV narrower than the measured one.", "Coordinates of k are in the reciprocal axes of the conventional cell."], "values": {"band_gap_eV": 3.75, "gap_type": "direct", "valence_top_at": "zone-boundary point k = (0, 1, 0)", "conduction_bottom_at": "zone-boundary point k = (0, 1, 0)", "least_direct_gap_eV": 3.75, "band_gap_with_spin_orbit_eV": 3.32, "gap_type_with_spin_orbit": "indirect", "least_direct_gap_with_spin_orbit_eV": 3.37}, "structure": {"cell": {"a": 10.73, "b": 10.354, "c": 7.835}, "sites": [["Tl", "4a", 0, 0, 0], ["Tl", "4b", 0.25, 0.219, 0.4659], ["Cd", "4b", 0.25, 0.2908, 0.9713], ["Br", "8c", 0.0459, 0.2987, 0.1505], ["Cl", "4b", 0.25, 0.0787, 0.8152], ["Cl", "4b", 0.25, 0.4656, 0.7544]], "relaxed_in": "r²SCAN+rVV10", "starting_structure": "a calculated one, made by putting other elements into a structure from the Materials Project or the Crystallography Open Database and relaxing it with the learned potential PET-OMat"}, "ground_state": {"method": "r²SCAN+rVV10", "program": "dft", "energy_above_hull_meV_per_atom": 49, "band_gap_eV": 3.29, "band_gap_with_spin_orbit_eV": 2.85, "magnetic_order": "none"}, "run_times": {"this_property": ["HSE06 single point with band energies, 2 runs (14 atoms, 16 k-points): 11 s (bands at 1 k-point) and 31 s (bands at 2 k-points) on 16 vCPUs.", "HSE06+SOC single point with band energies (14 atoms, 16 k-points, bands at 1 k-point): 87 s on 32 vCPUs (Intel Xeon).", "Together these used 58 vCPU-minutes."]}}